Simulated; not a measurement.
{"formula": "CdZnSn2Sb4", "space_group": "I-4", "property": "electronic permittivity and Born charges", "method": {"name": "HSE06 perturbation theory, with the ions held, on the structure from r²SCAN+rVV10", "program": "dft", "known_error": "In our tests of HSE06 on 19 crystals without moments, the electronic permittivity was typically 2% from the measured one, and at worst 35% too low."}, "notes": ["The structure's stability wasn't tested in HSE06."], "caution": "Some of these results are doubtful; see the notes after them.", "structure": {"cell": {"a": 6.396, "c": 12.789}, "sites": [["Cd", "2a", 0, 0, 0], ["Zn", "2c", 0, 0.5, 0.25], ["Sn", "2b", 0, 0, 0.5], ["Sn", "2d", 0, 0.5, 0.75], ["Sb", "8g", 0.2356, 0.2611, 0.1294]], "relaxed_in": "r²SCAN+rVV10", "starting_structure": "a calculated one from the Open Quantum Materials Database"}, "values": {"electronic_permittivity": null, "refractive_index": null, "principal_refractive_indices": null, "birefringence": null, "reflectance_below_the_gap": null, "electronic_polarisability_Å3_per_formula_unit": null, "electronic_permittivity_tensor": null, "born_charges_e": null}, "ground_state": {"method": "r²SCAN+rVV10", "program": "dft", "energy_above_hull_meV_per_atom": 4, "magnetic_order": "none"}, "notes_on_the_results": {"notes": ["The numbers that follow are only as calculated, and are too unsure to count as results. The response to a field didn't converge with the k-points of our usual mesh, and no finer one was run.", "Electronic permittivity ε∞, with the ions held: 13.36 in the plane of a and b and 13.64 along c, with a mean of 13.45. Well below the gap and above the vibrations, the mean gives a refractive index of 3.668, and the birefringence is 0.039, with the higher index for a field along c.", "Born charges in e, as means over directions: Cd +2.05, Zn +1.93, Sn1 +1.63, Sn2 +1.70, Sb −1.83 (principal values −2.46, −1.72 and −1.30).", "Where the gap without exact exchange is narrow or closed, as it is here, HSE06's electronic permittivity can be far off.", "Spin–orbit coupling closes the gap in r²SCAN+rVV10, so these values, which leave it out, may be far off.", "The remaining notes are on the crystal's structure and ground state.", "In r²SCAN+rVV10, a gap as narrow as this crystal's is often half the real one, or less."]}, "run_times": {"this_property": ["HSE06 single point (8 atoms, 32 k-points): 56 s on 16 vCPUs (AMD EPYC).", "HSE06 DFPT permittivity and Born charges with their ground state (8 atoms, 32 k-points): 16 min on 16 vCPUs (AMD EPYC).", "Together these used 4.5 vCPU-hours."]}}